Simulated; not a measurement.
{"material": "amorphous Si₂₄Ge₂₂S₄₈Te₆", "family": "infrared chalcogenide glasses", "design": {"base": "S", "second": "Ge", "second_percent": 22, "third": "Si", "third_percent": 24, "fourth": "Te", "fourth_percent": 6}, "nominal_atomic_percent": {"Ge": 22.0, "S": 48.0, "Si": 24.0, "Te": 6.0}, "method": "A learned potential (a NEP) cooled 6 melts of about 100 atoms (starting temperature 1200 K) at 0.7 K/ps, under 0.3 GPa, and another, PET-MAD, annealed them. r²SCAN+rVV10 then relaxed each glass's atoms and volume at 0 K. The melts were cooled under a load, which was chosen to bring six trial glasses near their measured densities. So fast a quench leaves more disorder than a real glass has, and the composition may really crystallise or unmix. VASP then calculated the cells in r²SCAN+rVV10 at one k-point, without spin. A cell counts as relaxed if no force is over 0.15 eV/Å. A learned potential proposes how the ions follow a strain or a field, and directions in which it slides are pinned. That can leave one cell's modulus a fifth too high. The moduli are Voigt's averages, an upper bound. Neighbours are counted within 0.4 Å of the sum of their covalent radii but not across four-membered rings, and their means are over the atoms. The mean bond length averages each kind of bond's median. The formation energy is from the elements' crystals and molecules, whose runs had their own cutoff and k-meshes, with no correction. The electrons' responses are plain r²SCAN's. The spectrum is of independent electrons on a finer mesh, with the empty bands raised by HSE06's shift. Tauc's line is fitted where α is 100,000 to 400,000 per cm. The index is at 1550 nm, from that spectrum alone. The index leaves out the defects' absorption, below the Tauc gap or under 0.25 eV in r²SCAN. A nearly gapless cell's index can be a fifth from the others'.", "check_against_measurements": {"summary": "Against measurements on chalcogenide films and glasses, this method's mean error, and its root-mean-square error in a change, were: density 3% low and 4% (32 cases, and 1 with no value); Young's modulus 14% low and 20% (32 cases); index 7% high and 11% (18 cases); dielectric constant κ 4% high and 24% (8 cases, and 2 with no value); Tauc gap 22% low and 29% (27 cases). Over amorphous materials of all sorts, they were 1% high and 2% for 50 bond lengths, and 1% high and 13% for 53 coordination numbers. Between like materials the Tauc gap did no better than predicting no change. There were too few cases to judge dielectric constant κ. No formation energy or thermal conductivity was compared.", "properties": {"density": {"bar": "met", "least_change_taken_as_resolved": "10%"}, "Young's modulus": {"bar": "missed, with an error in a change of 20%, against a bar of 13% and 44% for predicting no change", "least_change_taken_as_resolved": "22%"}, "refractive index": {"bar": "missed, with an error in a change of 11%, against a bar of 3.5% and 22% for predicting no change", "least_change_taken_as_resolved": "13%"}, "mean bond length": {"bar": "missed, with an error in a change of 2.7% among films, against a bar of 2% and 22% for predicting no change", "least_change_taken_as_resolved": "4%"}, "mean coordination number": {"bar": "missed, with an error in a change of 13% (15% among films), against a bar of 10% and 69% for predicting no change", "least_change_taken_as_resolved": "17%"}}, "failed": {"Tauc gap, between like materials": "an error in a change of 29%, against a bar of 9% and 24% for predicting no change"}}, "remarks": ["Tauc's line is fitted to the cells' mean r²SCAN spectrum of independent electrons, raised by that much, where α is 100,000 to 400,000 cm⁻¹."], "density_g_per_cm3": {"mean": 2.806, "standard_error": 0.02, "cells": 6}, "youngs_modulus_gpa": {"mean": 21.691, "standard_error": 0.86, "cells": 6}, "refractive_index": {"mean": 2.507, "standard_error": 0.017, "cells": 4}, "static_dielectric_constant": {"mean": 8.53, "standard_error": 0.174, "cells": 3}, "tauc_gap_ev": {"mean": 1.452, "standard_error": 0.146, "cells": 4}, "mean_coordination": {"mean": 2.89, "standard_error": 0.009, "cells": 6}, "mean_bond_length_angstrom": {"mean": 2.291, "standard_error": 0.002, "cells": 6}, "formation_energy_ev_per_atom": {"mean": -0.36, "standard_error": 0.006, "cells": 6}, "reuss_lower_bound_on_youngs_modulus_gpa": 18.536, "neighbours": {"Ge": {"Ge": {"number": 1.879, "median_distance_angstrom": 2.524}, "S": {"number": 0.856, "median_distance_angstrom": 2.308}, "Si": {"number": 0.333, "median_distance_angstrom": 2.426}, "Te": {"number": 0.561, "median_distance_angstrom": 2.707}}, "S": {"Ge": {"number": 0.392, "median_distance_angstrom": 2.308}, "Si": {"number": 1.646, "median_distance_angstrom": 2.137}}, "Si": {"Ge": {"number": 0.306, "median_distance_angstrom": 2.426}, "S": {"number": 3.292, "median_distance_angstrom": 2.137}, "Si": {"number": 0.278, "median_distance_angstrom": 2.35}, "Te": {"number": 0.125, "median_distance_angstrom": 2.541}}, "Te": {"Ge": {"number": 2.056, "median_distance_angstrom": 2.707}, "Si": {"number": 0.5, "median_distance_angstrom": 2.541}}}, "spectrum": {"note": "Near and below the gap it includes the defect states that so fast a quench leaves.", "photon_energy_ev": [0.5, 1.0, 1.5, 2.0, 2.5, 3.0, 3.5, 4.0, 4.5], "epsilon_2": [17.012, 1.192, 0.744, 1.386, 2.367, 3.36, 4.111, 5.467, 6.138]}, "notes_on_the_results": {"remarks": ["Cell 1 gave no response to a field. The electrons didn't reach self-consistency.", "HSE06's highest filled and lowest empty levels at Γ, which may be a defect's, lie 1.00, 1.10, 1.10, 1.25 eV apart in the cells. It puts the six levels on each side of the gap 0.44 eV further apart, on average, than r²SCAN does.", "The cells' own indices are 2.543, 2.475, 2.482, 2.527, and those cells' mean density is 2.811 g/cm³."]}, "run_times": ["melt and quench on a learned NEP in LAMMPS, and an anneal on PET-MAD-S 1.6, 6 runs (100 atoms): 1,001 to 1,395 s each on 4 vCPUs (AMD EPYC).", "r²SCAN+rVV10 relaxation in VASP, 6 runs (100 atoms): 338 to 1,427 s each on 16 vCPUs (AMD EPYC).", "r²SCAN response to a field in VASP, with no result: 3,359 s on 16 vCPUs (Intel Xeon).", "r²SCAN+rVV10 elastic constants in VASP, 6 runs (100 atoms): 770 to 1,288 s each on 16 vCPUs (AMD EPYC, Intel Xeon).", "HSE06 levels in VASP, 4 runs (100 atoms): 75 to 284 s each on 16 vCPUs (AMD EPYC, Intel Xeon).", "r²SCAN optical spectrum in VASP, 4 runs (100 atoms): 307 to 609 s each on 16 vCPUs (AMD EPYC, Intel Xeon).", "r²SCAN response to a field in VASP, 3 runs (100 atoms): 1,778 to 2,788 s each on 16 vCPUs (AMD EPYC, Intel Xeon).", "r²SCAN+rVV10 force constants in VASP, 3 runs (100 atoms): 494 to 751 s each on 16 vCPUs (AMD EPYC, Intel Xeon)."]}